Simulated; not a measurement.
{"formula": "YPt5Al", "space_group": "P4/mmm", "property": "relaxed structure and formation energy", "method": {"name": "r²SCAN", "program": "our DFT code", "known_error": "On alloys and other crystals with few anions or none in our tests, it missed measured formation enthalpies by 0.05 eV per atom and volumes by 1.5% on average. Its competing phases and elements may have used any of our builds. Put on one zero, their energies agreed within 0.13 meV per atom in nine of ten, but about one magnetic run in fifty ended in another state."}, "notes": ["A learned potential took the relaxation's first steps, and DFT finished it. No distortion of lower symmetry was looked for, except any that an order of spins or orbitals brings, so the crystal may be unstable against one.", "The values with spin–orbit coupling rest on a further run, with no atom moved. All the others leave it out. In our tests on six compounds, our DFT code and VASP differed by 0.01 eV per atom on average in the coupling's effect on the formation energy.", "The hull is built from a list of measured and predicted phases of these elements, in the same method. Most of those were relaxed by a learned potential and then loosely by DFT, which in a few left the potential's cell as it was.", "In our tests the cohesive energies of 22 transition metals missed by 0.4 eV per atom on average, and a compound carries its elements' errors in proportion.", "The states at the Fermi level are averaged over about 0.1 eV.", "A label such as Pt1 counts that element's sites, in the structure's order.", "The formation energy is relative to hcp Y (ferromagnetic in r²SCAN, unlike the real metal; the moments lower that metal by about 40 meV per Y atom), fcc Pt and fcc Al.", "Our list of phases has no other structure of this formula, so none was compared."], "structure": {"cell": {"a": 4.027, "c": 7.271}, "sites": [["Y", "1a", 0, 0, 0], ["Pt", "1c", 0.5, 0.5, 0], ["Pt", "4i", 0, 0.5, 0.2932], ["Al", "1d", 0.5, 0.5, 0.5]], "relaxed_in": "r²SCAN", "before_relaxation": {"source": "a calculated one from the Alexandria database", "space_group": "P4/mmm", "cell": {"a": 4.07, "c": 7.283}, "sites": [["Y", "1a", 0, 0, 0], ["Pt", "1c", 0.5, 0.5, 0], ["Pt", "4i", 0, 0.5, 0.2931], ["Al", "1d", 0.5, 0.5, 0.5]]}}, "values": {"formation_energy_eV_per_atom": -0.927, "energy_above_hull_meV_per_atom": 65, "cohesive_energy_eV_per_atom": 6.09, "band_gap_eV": 0.0, "states_at_fermi_level_per_eV_per_atom": 0.53, "unenhanced_sommerfeld_coefficient_mJ_per_K2_per_mol_of_atoms": 1.26, "density_g_per_cm3": 15.37, "volume_Å3_per_atom": 16.84, "magnetic_order": "none", "formation_energy_with_spin_orbit_eV_per_atom": -0.877, "band_gap_with_spin_orbit_eV": 0.0, "states_at_fermi_level_with_spin_orbit_per_eV_per_atom": 0.56, "dimensions_of_bonding": 3, "is_polar": false, "nearest_neighbours_Å": {"Pt–Al": 2.51, "Y–Pt": 2.85}, "neighbours": {"Y": "12 Pt (4 at 2.85 and 8 at 2.93 Å) [cuboctahedron]", "Pt1": "4 Y at 2.85 Å and 8 Pt at 2.93 Å [cuboctahedron]", "Pt2": "2 Al at 2.51 Å (107° apart), 7 Pt (4 at 2.85, 2 at 2.93 and 1 at 3.01 Å) and 2 Y at 2.93 Å", "Al": "8 Pt at 2.51 Å [cube]"}, "lowest_mixture_of_other_formulas": [{"formula": "YPt3", "space_group": "Pm-3m", "share_of_atoms": 0.571, "formation_energy_eV_per_atom": -1.057, "structure_is_from": "the Materials Project"}, {"formula": "Pt2Al", "space_group": "Pmma", "share_of_atoms": 0.429, "formation_energy_eV_per_atom": -0.906, "structure_is_from": "the Materials Project"}], "energy_above_that_mixture_meV_per_atom": 65}, "notes_on_the_results": {"notes": ["No lower state came from starting with parallel spins."]}, "run_times": {"relaxation_and_ground_state": ["The learned potential PET-MAD, first guess at the structure, which DFT may not use (7 atoms): 9 s on 4 vCPUs (AMD EPYC).", "Our DFT code, r²SCAN single point, 5 runs (7 atoms): from 6 s (294 k-points, light settings) to 12 s (720 k-points) on 4 vCPUs (Intel Xeon), summing to 47 s.", "Our DFT code, r²SCAN relaxation (7 atoms, 384 k-points, 6 steps): 19 s on 4 vCPUs (Intel Xeon).", "Our DFT code, r²SCAN single point with band energies (7 atoms, 384 k-points, bands at 175 k-points): 18 s on 4 vCPUs (Intel Xeon).", "Our DFT code, r²SCAN single point with density of states (7 atoms, 144 k-points, 1,152-point k-mesh for the density of states): 13 s on 4 vCPUs (Intel Xeon).", "Our DFT code, r²SCAN+SOC single point with density of states (7 atoms, 144 k-points, 1,152-point k-mesh for the density of states): 13 s on 16 vCPUs (AMD EPYC).", "Together these used 11 vCPU-minutes."]}}